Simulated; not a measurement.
{"formula": "Sr4SeS3", "space_group": "C2/m", "property": "spin–orbit splittings at the band edges", "method": {"name": "r²SCAN with spin–orbit coupling", "program": "dft", "known_error": "In our tests on 11 semiconductors with no atom heavier than tellurium, r²SCAN's split-off energies were typically 5% under the measured ones (in Carrier and Wei, arXiv:cond-mat/0403409), while its gaps are usually too narrow, and its spin splittings have had only one test against measurement (Sakano et al., arXiv:1205.3005)."}, "notes": ["The bands, and so the gap, were made self-consistent with spin–orbit coupling, with no atom moved.", "The crystal has an inversion, which with time reversal keeps every level twofold, so no band's spins are split.", "Coordinates of k are in the reciprocal axes of the conventional cell.", "The remaining notes are on the crystal's structure and ground state.", "The gap in r²SCAN+rVV10 is typically 20 to 30% too narrow, by our tests."], "values": {"r²SCAN_gap_without_the_coupling_eV": 2.77, "r²SCAN_gap_with_the_coupling_eV": 2.71, "valence_top_at": "Γ", "conduction_bottom_at": "zone-boundary point k = (0.5, 0.5, −0.5)", "valence_split_off_energy_eV": 0.21, "valence_spin_splitting_meV": 0, "valence_spin_splitting_coefficient_α_eV_Å": 0, "conduction_spin_splitting_meV": 0, "conduction_spin_splitting_coefficient_α_eV_Å": 0}, "structure": {"cell": {"a": 14.241, "b": 4.293, "c": 7.44, "beta": 100.04}, "sites": [["Sr", "4i", 0.1255, 0, 0.3804], ["Sr", "4i", 0.3714, 0, 0.129], ["Se", "2a", 0, 0, 0], ["S", "2d", 0, 0.5, 0.5], ["S", "4i", 0.2514, 0, 0.7491]], "relaxed_in": "r²SCAN+rVV10", "starting_structure": "a calculated one from the Materials Project"}, "ground_state": {"method": "r²SCAN+rVV10", "program": "dft", "energy_above_hull_meV_per_atom": 5, "magnetic_order": "none"}, "notes_on_the_results": {"notes": ["Without the coupling, the valence edge at Γ has three levels within 51 meV. With it, the second pair of levels there lies 41 meV lower than the first, and the third 231 meV lower. That fits one threefold level which the crystal field has split, with a split-off energy of 207 meV, though the levels' orbitals weren't examined.", "Without the coupling, the conduction edge isn't a threefold level that lies clear of the other bands, so it gets no split-off energy."]}, "run_times": {"this_property": ["r²SCAN single point, 2 runs (8 atoms): 8 s (48 k-points) and 12 s (200 k-points) on 4 vCPUs (AMD EPYC).", "r²SCAN single point with band energies, 3 runs (8 atoms, 48 k-points): from 8 s (bands at 15 k-points) to 19 s (bands at 97 k-points) on 4 vCPUs (AMD EPYC), summing to 37 s.", "r²SCAN+SOC single point with band energies (8 atoms, 48 k-points, with a search for the band edges over many further k-points): 10 s on 16 vCPUs (AMD EPYC).", "Together these used 6.5 vCPU-minutes."]}}